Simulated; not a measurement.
{"formula": "C9H11Cl2NO2", "space_group": "C2/m", "property": "spin–orbit splittings at the band edges", "method": {"name": "r²SCAN with spin–orbit coupling", "program": "dft", "known_error": "In our tests on 11 semiconductors with no atom heavier than tellurium, r²SCAN's split-off energies were typically 5% under the measured ones (in Carrier and Wei, arXiv:cond-mat/0403409), while its gaps are usually too narrow, and its spin splittings have had only one test against measurement (Sakano et al., arXiv:1205.3005)."}, "notes": ["The bands, and so the gap, were made self-consistent with spin–orbit coupling, with no atom moved.", "The crystal has an inversion, which with time reversal keeps every level twofold, so no band's spins are split.", "Coordinates of k are in the reciprocal axes of the conventional cell.", "The remaining notes are on the crystal's structure and ground state.", "In a crystal of molecules, the gap in r²SCAN+rVV10 was typically 35 to 45% narrower than by G₀W₀ in our tests."], "values": {"r²SCAN_gap_without_the_coupling_eV": 4.93, "r²SCAN_gap_with_the_coupling_eV": 4.92, "valence_top_at": "near k = (0, 0.42, 0)", "conduction_bottom_at": "zone-boundary point k = (0.5, 0.5, −0.5)", "valence_spin_splitting_meV": 0, "valence_spin_splitting_coefficient_α_eV_Å": 0, "conduction_spin_splitting_meV": 0, "conduction_spin_splitting_coefficient_α_eV_Å": 0}, "structure": {"cell": {"a": 12.607, "b": 8.686, "c": 8.846, "beta": 106.62}, "sites": [["C", "4i", 0.1622, 0, 0.0403], ["C", "4i", 0.2093, 0, 0.3203], ["C", "4i", 0.2884, 0, 0.0892], ["C", "8j", 0.0412, 0.3629, 0.7526], ["C", "8j", 0.1673, 0.3575, 0.807], ["C", "8j", 0.2187, 0.3572, 0.6672], ["H", "4i", 0.0412, 0, 0.1544], ["H", "8j", 0.0091, 0.3498, 0.8547], ["H", "8j", 0.0098, 0.2678, 0.6712], ["H", "8j", 0.1536, 0.3611, 0.5551], ["H", "8j", 0.1916, 0.2529, 0.8762], ["H", "8j", 0.2314, 0.246, 0.3291], ["O", "4i", 0.1029, 0, 0.9025], ["O", "4i", 0.5, 0, 0.3316], ["N", "4i", 0.1254, 0, 0.168], ["Cl", "4i", 0.1383, 0, 0.4704], ["Cl", "4i", 0.333, 0, 0.914]], "relaxed_in": "r²SCAN+rVV10", "starting_structure": "a measured one from the Crystallography Open Database"}, "ground_state": {"method": "r²SCAN+rVV10", "program": "dft", "energy_above_hull_meV_per_atom": 238, "magnetic_order": "none"}, "notes_on_the_results": {"notes": ["Without the coupling, neither edge is a threefold level that lies clear of the other bands, so no split-off energy is given.", "The remaining notes are on the crystal's structure and ground state.", "Its volume ends 8% smaller and its cell's c ends 7% shorter than in the measured structure from which it began. The calculation leaves out thermal and zero-point expansion."]}, "run_times": {"this_property": ["r²SCAN single point, 2 runs (50 atoms): 6 s (24 k-points) and 10 s (84 k-points) on 16 vCPUs (AMD EPYC).", "r²SCAN single point with band energies, 2 runs (50 atoms, 24 k-points): 15 s (bands at 52 k-points) and 18 s (bands at 63 k-points) on 16 vCPUs (AMD EPYC).", "r²SCAN+SOC single point with band energies (50 atoms, 24 k-points, with a search for the band edges over many further k-points): 18 s on 16 vCPUs (AMD EPYC).", "Together these used 18 vCPU-minutes."]}}